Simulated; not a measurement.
{"formula": "K2LiAlP2", "space_group": "Ibam", "property": "surface energy and band edges", "of": {"face": "(1 0 1)", "termination": "KP, with LiAl at 0.11 Å beneath it as cut"}, "method": {"name": "r²SCAN on a slab, with HSE06 for the band edges that are marked so", "program": "dft", "known_error": "In our tests on ten faces, ionisation energies were on average 0.4 eV off in HSE06 and 0.8 in r²SCAN, and up to 1.1 and 1.7 too low (MgO), and seven faces' affinities 0.3 and 0.4 eV off on average, and up to 0.9 and 1.2; the surface energy is untested."}, "notes": ["The band edges are the crystal's own, and leave out the face's states in the gap.", "The cut breaks 12.5 K–P (3.29 to 3.35 Å), 3.1 Al–P (2.42 Å) and 3.1 Li–P (2.64 Å) bonds per nm², besides 3.1 Li–Al (3.07 Å) contacts, for the two new faces together.", "The slab is bare and stoichiometric. A learned potential (PET-OMat) chose its cut and starting positions, from which r²SCAN relaxed it, with its middle held. A reconstruction may have been missed.", "The remaining notes are on the crystal's structure and ground state.", "The gap in r²SCAN is typically 20 to 30% too narrow, by our tests."], "structure": {"cell": {"a": 6.145, "b": 14.741, "c": 6.092}, "sites": [["K", "8j", 0.2265, 0.1741, 0], ["Li", "4a", 0, 0, 0.25], ["Al", "4b", 0.5, 0, 0.25], ["P", "8j", 0.2207, 0.4114, 0]], "relaxed_in": "r²SCAN", "starting_structure": "a calculated one from the Materials Project", "slab": {"atoms": 60, "thickness_A": 21.6, "surface_cell": {"a": 8.55, "b": 8.55, "gamma": 119.2}}}, "values": {"surface_energy_J_per_m2": 0.58, "ionisation_energy_eV": 3.56, "electron_affinity_eV": 1.27, "ionisation_energy_hse06_eV": 3.82, "electron_affinity_hse06_eV": 1.17, "gap_at_face_eV": 1.91, "empty_surface_states_below_conduction_bottom_eV": 0.37, "tensile_surface_stress_averaged_over_directions_N_per_m": 0.3, "outer_atoms_move_out_from_slab_middle_A": {"K": 0.2, "P": -0.1}}, "ground_state": {"method": "r²SCAN", "program": "dft", "energy_above_hull_meV_per_atom": 0, "magnetic_order": "none"}, "run_times": {"this_property": ["The learned potential PET-OMat, first guess at the structure, which DFT may not use (12 atoms): 10 s on 4 vCPUs (AMD EPYC).", "The learned potential PET-OMat, screening and relaxations of candidate slabs, 3 runs (at most 128 atoms): from 48 s (1 face) to 4.0 min (13 faces) on 16 vCPUs, summing to 5.8 min.", "r²SCAN relaxation in a fixed cell, 6 runs (cell with vacuum): from 7 s (24 atoms, 9 k-points, 4 steps) to 27 s (60 atoms, 4 k-points, 5 steps) on 16 vCPUs (AMD EPYC), summing to 91 s.", "r²SCAN single point, 7 runs: from 7 s (12 atoms, 54 k-points) to 30 s (36 atoms, 4 k-points, cell with vacuum) on 4 vCPUs (AMD EPYC), summing to 1.8 min.", "r²SCAN single point, 5 runs (cell with vacuum): from 11 s (36 atoms, 9 k-points) to 21 s (60 atoms, 9 k-points) on 16 vCPUs, summing to 75 s.", "r²SCAN single point with band energies, 3 runs (cell with vacuum): from 25 s (36 atoms, 16 k-points, bands at 16 k-points) to 47 s (60 atoms, 9 k-points, bands at 20 k-points) on 16 vCPUs (AMD EPYC), summing to 1.7 min.", "r²SCAN single point with band energies (12 atoms, 32 k-points, bands at 1 k-point): 8 s on 4 vCPUs (AMD EPYC).", "HSE06 single point with band energies (12 atoms, 32 k-points, bands at 8 k-points): 13 s on 16 vCPUs (AMD EPYC).", "HSE06 single point, 3 runs (4 k-points, cell with vacuum): from 17 s (24 atoms) to 36 s (36 atoms) on 16 vCPUs (AMD EPYC), summing to 74 s.", "Together these used 3.3 vCPU-hours.", "These runs were for 3 cuts of its faces together."]}}